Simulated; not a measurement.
{"formula": "CsKZrS3", "space_group": "C2/c", "property": "point defect", "of": {"defect": "Tb on K's site"}, "method": {"name": "DD-RSH-CAM supercell at one k-point, with the atoms held where r²SCAN+rVV10 left them after a search in PBEsol, and corrected for its size, with the 4f electrons of Tb held in the core, as many as Tb³⁺ has", "program": "VASP 6.6.1, with our DFT code for the band gap and the permittivities, and pydefect 0.10.1 for the correction", "known_error": "This sort of defect wasn't checked systematically, but donors' levels deeper than 0.1 eV were 0.4 eV from measured ones on average, and anion vacancies' 0.2 eV; any level at which the 4f shell of Tb gains or loses an electron is missing, and so is any charge that needs one."}, "notes": ["Charges from +2 to 0 were calculated, in a supercell of 48 atoms whose images lie 11.3 Å apart. There, at one mean-value k-point, away from Γ, VASP relaxed ten defect structures with PBEsol, and then, with r²SCAN+rVV10, the best at each charge that the defect held. A relaxation stops, often at its first step in the second functional, once it is predicted to gain under 4 meV more in the first or 8 meV in the second, and that gain is counted. One that runs out of steps may have up to 50 meV left. The size correction (after Kumagai and Oba) uses a static permittivity of 7.5 to 14.9 by axis.", "The 4f electrons of Tb are held in the core, so any band edge, level or trapping that they would bring is left out.", "Only the nearest neighbours are listed, so longer bonds may be left out.", "The remaining notes are on the crystal's structure and ground state.", "The gap in r²SCAN+rVV10 is typically 20 to 30% too narrow, by our tests."], "caution": "Some of these results are doubtful; see the notes after them.", "structure": {"cell": {"a": 7.427, "b": 14.812, "c": 6.937, "beta": 102.75}, "sites": [["Cs", "4e", 0, 0.2561, 0.25], ["K", "4e", 0, 0.5879, 0.25], ["Zr", "4e", 0, 0.9522, 0.25], ["S", "4e", 0, 0.792, 0.25], ["S", "8f", 0.2179, 0.0408, 0.5029]], "relaxed_in": "r²SCAN+rVV10", "starting_structure": "a calculated one from the Alexandria database"}, "values": {"host_band_gap_eV": 4.01, "stable_charges": [2, 1, 0], "further_charges_may_be_stable": true, "transition_levels": [{"charges": "+2/+1", "above_valence_band_eV": 2.94, "below_conduction_band_eV": 1.07}, {"charges": "+1/0", "above_valence_band_eV": null, "below_conduction_band_eV": null}]}, "ground_state": {"method": "r²SCAN+rVV10", "program": "our DFT code", "energy_above_hull_meV_per_atom": 22, "magnetic_order": "none"}, "notes_on_the_results": {"notes": ["VASP then ran DD-RSH-CAM on two of the defect's structures and on the perfect cell, with the atoms held. Those are the states that were stable in r²SCAN or might become so, and the hybrid hasn't tested any other charge. The valence-band top is the perfect cell's highest level, moved by r²SCAN's step from its k-point to the true top, and the gap of 4.0 eV is DD-RSH-CAM's by our DFT code. DD-RSH-CAM's share of exact exchange falls from 100% at short range to 25% at long range, which is the inverse of the crystal's electronic permittivity, and is half way between at 0.4 Å. Where a band edge is made of d levels whose shell isn't full, DD-RSH-CAM's gap can be far too wide: by 1 to 3 eV in the monoxides from MnO to NiO (Liu et al., 2020, J. Phys.: Condens. Matter 32, 015502). In our tests it is 0.7 eV too wide in TiO₂, whose shell is empty, and in LiCoO₂, whose cobalt has no moment, it is 6.5 eV where HSE06 gives 4.2.", "As the Fermi level rises through the gap, the defect's charge goes from +2 to +1, then 0. (+2/+1) lies 2.94 eV above the valence-band top and 1.07 eV below the conduction-band bottom. (+1/0) isn't settled: at a charge of 0, a further electron may well be held like the one before it, but this method can't show by how much. It isn't known whether the defect can turn negative.", "Counting from the valence-band top, the study from r²SCAN+rVV10's energies, in HSE06's gap of 3.0 eV, has (+2/+1) at 1.96 eV; (+1/0) not settled. That puts (+2/+1) 1.04 eV below HSE06's conduction-band bottom. That study's energy at a charge of +1 isn't plain r²SCAN's, whose self-interaction tends to spread a carrier. The trapped electron's energy is taken from its orbital, as calculated in the same structure without that carrier.", "At a charge of +2, it has 5 S at 2.65 to 2.84 Å, where K had 5 S at 3.02 to 3.09 Å. At a charge of +1, with one unpaired electron and 79% of the atoms' spin on two Zr, it has 5 S at 2.63 to 2.92 Å, where K had 5 S at 3.02 to 3.09 Å.", "With self-interaction taken out, the study in r²SCAN traps an electron 1.04 eV from the conduction-band bottom, at a charge of +1. Methods can differ by half an eV or more on such a carrier, even on one structure."]}, "run_times": {"this_property": ["Our DFT code, r²SCAN DFPT permittivity and Born charges with their ground state (12 atoms, 45 k-points, further k-points of its own for the field's response): 10 s on 16 vCPUs (AMD EPYC).", "Our DFT code, RPA@r²SCAN dielectric matrix at one q-point with its ground state (12 atoms, 3 k-points, 1,552 empty bands, 150 eV screening cutoff): 30 s on 16 vCPUs (AMD EPYC).", "Our DFT code, DD-RSH-CAM single point (12 atoms, 24 k-points): 47 s on 16 vCPUs (AMD EPYC).", "Our DFT code, DD-RSH-CAM's screened stand-in single point with band energies (12 atoms, 24 k-points, bands at 2 k-points): 70 s on 16 vCPUs (AMD EPYC).", "Our DFT code, r²SCAN single point, 2 runs (12 atoms): 10 s (24 k-points) and 27 s (120 k-points) on 4 vCPUs (Intel Xeon).", "Our DFT code, r²SCAN single point with band energies (12 atoms, 24 k-points, bands at 82 k-points): 7 s on 16 vCPUs (AMD EPYC).", "Our DFT code, r²SCAN single point with band energies, 2 runs (12 atoms): 17 s (60 k-points, bands at 4 k-points) and 24 s (24 k-points, bands at 40 k-points) on 4 vCPUs (Intel Xeon).", "Our DFT code, HSE06 single point with band energies (12 atoms, 24 k-points, bands at 2 k-points): 57 s on 16 vCPUs (AMD EPYC).", "Our DFT code, r²SCAN DFPT Γ-point phonons, permittivity and Born charges with their ground state (12 atoms, 45 k-points, further k-points of its own for the field's response): 44 s on 16 vCPUs (AMD EPYC).", "pydefect, finite-size charge corrections, 13 runs: 1 to 3 s each on 4 vCPUs (AMD EPYC), summing to 26 s.", "Its runs, timed or not, include those on the perfect crystal, and the semilocal search for the defect's structures."]}}